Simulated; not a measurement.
{"formula": "KEuPS4", "space_group": "Pnma", "property": "lattice thermal conductivity", "of": {"temperature_K": 300}, "method": {"name": "the phonons' Boltzmann equation by relaxation times, with three-phonon and isotope scattering but none by spins, and wave-like tunnelling between branches, on forces from r²SCAN+rVV10", "program": "The DFT code and phono3py 4.13, with our own scripts for the force constants", "known_error": "In our tests near 300 K, some in PBEsol, crystals that were too anharmonic for this method or had imaginary modes came out at 0.3 to 4 times the measured value."}, "notes": ["The forces are those of the ferromagnetic state that was calculated, at 0 K. Heat that the spins carry is left out, and so is their scattering of phonons. That scattering would lower the lattice's part, above all where the spins are disordered. In our test at 300 K, MnF₂, MnO and MnTe, and NiO and Fe₂O₃ with a U, came out at 0.7 to 1.4 times their measured conductivities, but Cr₂O₃ at 3.4 times.", "An element's sites are numbered in the order in which the structure lists them.", "The remaining notes are on the crystal's structure and ground state.", "r²SCAN can make the volume of a compound of divalent Eu 5% too small.", "r²SCAN puts europium's filled 4f states too high, so the real gap may be much wider than r²SCAN's.", "r²SCAN+rVV10 can choose the wrong magnetic order, or give one to a crystal that really has none."], "caution": "Some of these results are doubtful; see the notes after them.", "structure": {"cell": {"a": 16.644, "b": 6.581, "c": 6.42}, "sites": [["K", "4c", 0.2115, 0.25, 0.0181], ["Eu", "4c", 0.4782, 0.25, 0.205], ["P", "4c", 0.4022, 0.25, 0.719], ["S", "4c", 0.0232, 0.25, 0.8465], ["S", "4c", 0.3319, 0.25, 0.4606], ["S", "8d", 0.1212, 0.5012, 0.4002]], "relaxed_in": "r²SCAN+rVV10", "starting_structure": "a measured one from the Crystallography Open Database"}, "values": {"conductivity_W_per_m_K": null}, "ground_state": {"method": "r²SCAN+rVV10", "program": "dft", "energy_above_hull_meV_per_atom": 0, "magnetic_order": "ferromagnetic", "kind_of_order_is_decided_in_this_method": false}, "notes_on_the_results": {"notes": ["The conductivity isn't settled, since the fitted force constants give imaginary phonons, among them one of 18i cm⁻¹ at Γ, moving the atoms mostly along b, with 65% of its kinetic energy on S (44% on S1 and 15% on S3) and 30% on Eu, so the crystal may be unstable at 0 K in this method, though the error from the fit or the k-points can be as large in a soft mode.", "With the imaginary modes simply left out, phono3py gives 0.34 W/(m K) at 300 K, as a mean over directions, with principal values from 0.32 to 0.35. That is by relaxation times and tunnelling, and without four-phonon scattering. It may be far off, and counts as no value. In our test in DFT, five real crystals with modes of up to 110i cm⁻¹ came out at 0.3 to 1.9 times their measured conductivities.", "Its harmonic spectrum, by frozen waves, leaves it unsettled whether any mode is imaginary. The lowest came out at 11i cm⁻¹ at Γ.", "The remaining notes are on the crystal's structure and ground state.", "The magnetic order is undecided, since the lowest states are too close to rank with confidence."]}, "run_times": {"this_property": ["Drawing of randomly displaced supercells: 2 s on 4 vCPUs (AMD EPYC).", "r²SCAN+rVV10 single point, 54 runs (spin-polarised): from 34 s (84 atoms, 3 k-points) to 3.8 min (140 atoms, 8 k-points) on 16 vCPUs (AMD EPYC), summing to 70 min.", "PBEsol+U single point (28 atoms, 18 k-points, spin-polarised): 34 s on 4 vCPUs (AMD EPYC).", "PBEsol+U single point (28 atoms, 60 k-points, spin-polarised): 19 s on 16 vCPUs (AMD EPYC).", "PBEsol+U relaxation (28 atoms, 18 k-points, spin-polarised, 7 steps): 29 s on 16 vCPUs (AMD EPYC).", "PBEsol+U single point with band energies, 3 runs (28 atoms, 60 k-points, spin-polarised): from 18 s (bands at 7 k-points) to 43 s (bands at 36 k-points) on 16 vCPUs (AMD EPYC), summing to 92 s.", "PBEsol+U DFPT permittivity and Born charges with their ground state (28 atoms, 24 k-points, further k-points of its own for the field's response, spin-polarised): 3.5 min on 16 vCPUs (AMD EPYC).", "phono3py, harmonic phonons, after a fit of force constants to given forces (28 atoms, 189 q-points): 2.7 min on 16 vCPUs (AMD EPYC).", "phono3py, phonon Boltzmann transport by relaxation times with three-phonon scattering, after a fit of force constants to given forces (28 atoms, 189 q-points): 3.2 min on 16 vCPUs (AMD EPYC).", "Together these used 22 vCPU-hours."]}}